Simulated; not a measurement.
{"formula": "V4MnRu5", "space_group": "P4/mmm", "property": "magnetic ground state among collinear orders", "method": {"name": "r²SCAN", "program": "dft", "known_error": "On metals of V to Ni other than oxides and halides in our tests, it told rightly whether a magnet has a net moment or is an antiferromagnet in 82 of 96, made strong magnets' net moments 14% too large on average, and gave moments to 13 of 22 that have no magnetic order. Its competing phases and elements may have used any of our builds. Put on one zero, their energies agreed within 0.13 meV per atom in nine of ten, but about one magnetic run in fifty ended in another state."}, "notes": ["The moments are spins alone, and a site's is that within a sphere whose radius is about 0.4 of its atom's shortest bond.", "A label such as V1 counts that element's sites, in the structure's order.", "The polarisation is averaged over about 0.1 eV.", "Moments that are too large can reverse the polarisation's sign, as they do in iron.", "In our tests r²SCAN made most magnetic metals' net moments too large, a few by over half. A weak moment can be several times too large, and even a large one may not be real."], "caution": "Some of these results are doubtful; see the notes after them.", "values": {"magnetic_order": "ferromagnetic", "kind_of_order_is_decided_in_this_method": true, "net_moment_μB_per_formula_unit": 6.06, "magnetisation_T": 0.52, "site_moments_μB": {"V1": 0.48, "V2": 0.63, "Mn": 3.87, "Ru1": -0.08, "Ru2": 0.07, "Ru3": -0.16}, "spin_polarisation_at_fermi_level_percent": 54, "list_of_orders": [{"order": "parallel spins", "energy_meV_per_magnetic_atom": 0}, {"order": "spins opposed in none of the Mn–Mn pairs at 3.00 Å, none at 4.24 Å and half at 15.02 Å", "energy_meV_per_magnetic_atom": 3.6}, {"order": "spins opposed in none of the Mn–Mn pairs at 3.00 Å, none at 4.24 Å and all at 15.02 Å", "energy_meV_per_magnetic_atom": 6.9}, {"order": "parallel spins on Mn with V2 opposed", "energy_meV_per_magnetic_atom": 14.2}, {"order": "spins opposed in all of the Mn–Mn pairs at 3.00 Å, none at 4.24 Å and all at 15.02 Å", "energy_meV_per_magnetic_atom": 20}]}, "structure": {"cell": {"a": 2.998, "c": 15.02}, "sites": [["V", "2g", 0, 0, 0.1968], ["V", "2g", 0, 0, 0.3994], ["Mn", "1a", 0, 0, 0], ["Ru", "1d", 0.5, 0.5, 0.5], ["Ru", "2h", 0.5, 0.5, 0.1079], ["Ru", "2h", 0.5, 0.5, 0.3028]], "relaxed_in": "r²SCAN", "starting_structure": "a calculated one from the Alexandria database"}, "ground_state": {"method": "r²SCAN", "program": "dft", "energy_above_hull_meV_per_atom": 13}, "notes_on_the_results": {"notes": ["By their coarse meshes of k-points, the list's energies can be several meV off.", "This is the lowest state found from nine collinear starts. The list's distances and energies, per magnetic atom, are from rougher runs with fewer k-points, on the structure relaxed from parallel spins. With the two compared states relaxed and with the full k-points, the best other state of short period (spins opposed in none of the pairs at 3.00 Å, none at 4.24 Å and all at 15.02 Å) lies 10.5 meV per magnetic atom higher. An order that turns over less often, as with two layers up and two down, or unevenly, as with one spin in four, lies closer to parallel spins, at +5.2 meV per magnetic atom with the full k-points, but isn't counted as the best other state. The list leaves out further states, from +21 up. The atoms that count as magnetic here are half of the V and all of the Mn."]}}